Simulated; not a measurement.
{"formula": "AgAlP2S6", "space_group": "Fdd2", "property": "point defect", "of": {"defect": "S vacancy", "site": ["S", "16b", 0.0297, 0.265, 0.6643]}, "method": {"name": "HSE06 supercell at one k-point, with the atoms held where r²SCAN left them after a search in PBEsol, and corrected for its size", "program": "VASP 6.6.1, with our DFT code for the band gap and the permittivities, and pydefect 0.10.1 for the correction", "known_error": "Seven anion vacancies' levels were 0.5 eV from measured ones on average."}, "notes": ["Only the nearest neighbours are listed, so longer bonds may be left out.", "The remaining notes are on the crystal's structure and ground state.", "r²SCAN puts Cu's and Ag's filled d levels too high, so such a compound's gap is typically 0.6 to 1.1 eV too narrow, and can close."], "caution": "Some of these results are doubtful; see the notes after them.", "values": {"host_band_gap_eV": 3.16, "stable_charges": null, "transition_levels": [{"charges": "0/-2", "above_valence_band_eV": null, "below_conduction_band_eV": null}]}, "structure": {"cell": {"a": 7.941, "b": 10.835, "c": 20.786}, "sites": [["Ag", "8a", 0, 0, 0], ["Al", "8a", 0, 0, 0.3304], ["P", "16b", 0.1132, 0.4408, 0.671], ["S", "16b", 0.0054, 0.2762, 0.8421], ["S", "16b", 0.0205, 0.2442, 0.5043], ["S", "16b", 0.0297, 0.265, 0.6643]], "relaxed_in": "r²SCAN", "starting_structure": "a guess, made by putting other elements into another crystal's structure, and relaxing or resizing it with learned potentials"}, "ground_state": {"method": "r²SCAN", "program": "our DFT code", "energy_above_hull_meV_per_atom": 0, "magnetic_order": "none"}, "notes_on_the_results": {"notes": ["Charges from +2 to −2 were calculated, in a supercell of 60 atoms whose images lie 10.8 Å apart. There, at one mean-value k-point, away from Γ, VASP relaxed 17 defect structures with PBEsol, and then, with r²SCAN, the best at each charge that the defect held. A relaxation stops, often at its first step in the second functional, once it is predicted to gain under 4 meV more in the first or 8 meV in the second, and that gain is counted. One that runs out of steps may have up to 50 meV left. The size correction (after Kumagai and Oba) uses a static permittivity of 7.4 to 12.9 by axis. Of three sites it is on the one that is lowest at a charge of 0, by 0.14 and 0.42 eV in PBEsol. Its other charges were started only there, and on another site its levels may differ.", "VASP then ran HSE06 on three of the defect's structures and on the perfect cell, with the atoms held. Those are the states that were stable in r²SCAN or might become so, and the hybrid hasn't tested any other charge. The valence-band top is the perfect cell's highest level, moved by r²SCAN's step from its k-point to the true top, and the gap of 3.2 eV is HSE06's by our DFT code.", "The study in r²SCAN has these doubts. At a charge of −2, but for the move of the conduction-band bottom to HSE06's, electrons are bound hardly more deeply than in the perfect crystal, if at all, and may lie on the host. So that charge isn't counted. A separate search, for the crystal's doping limits, found this defect lower, with a formation energy at the valence-band top of 0.31 eV at a charge of +2, though perhaps on another site. So a stable charge or a level may be missing or wrong here. Whether a charge more negative than 0 is stable isn't known, since that turns on an energy that this method can't give. The hybrid ran only on its structures, so a level beside a charge of −2 isn't settled here either.", "As the Fermi level rises through the gap, the defect's charge seems to go from 0 to −2. (0/−2) isn't settled, and came out 2.90 eV above the valence-band top and 0.26 eV below the conduction-band bottom. It takes more than one electron at once (negative U), and there the charge −1 lies 0.46 eV higher. No positive state was found to be stable in the gap.", "Counting from the valence-band top, the study from r²SCAN's energies, in the same gap, has (0/−2) at 2.84 eV. Not all of that study's levels are settled.", "At a charge of 0, its nearest P (at first 2.02 Å away) moves about 0.35 Å inwards. At a charge of −2, one S atom nearby moves 1.4 Å, to lie between two empty sites, and then has 1 Al at 2.14 Å and 1 Ag at 2.55 Å.", "That near the conduction-band bottom, and at so high a charge, (0/−2) may not lie in the gap at all, given the error of the correction for the cell's size.", "HSE06 often makes so wide a gap too narrow, by a few tenths of an eV or, in the widest, by over 2 eV, so levels may lie further from one edge or both than is given, and one just inside the true gap may be missed.", "The remaining notes are on the crystal's structure and ground state.", "Only estimates put some other structures of this formula higher, so one may still be lower. They rest on stored DFT results in our DFT code's r²SCAN+rVV10, shifted by a fit to the scale of our DFT code's r²SCAN. Only the shift depends on structures that a learned potential relaxed."]}, "run_times": {"this_property": ["Our DFT code, r²SCAN single point (20 atoms, 32 k-points): 20 s on 4 vCPUs (Intel Xeon).", "Our DFT code, HSE06 single point with band energies (20 atoms, 32 k-points, bands at 1 k-point): 3.0 min on 16 vCPUs (Intel Xeon).", "Our DFT code, r²SCAN single point with band energies (20 atoms, 63 k-points, bands at 4 k-points): 21 s on 4 vCPUs (Intel Xeon).", "Our DFT code, r²SCAN DFPT Γ-point phonons, permittivity and Born charges with their ground state (20 atoms, 32 k-points, further k-points of its own for the field's response): 69 s on 16 vCPUs (Intel Xeon).", "pydefect, finite-size charge corrections, 15 runs: 2 to 3 s each on 4 vCPUs, summing to 34 s.", "Its runs, timed or not, include those on the perfect crystal, and the semilocal search for the defect's structures."]}}